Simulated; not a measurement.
{"formula": "V2AlC", "space_group": "P6_3/mmc", "property": "sound speeds, the Debye temperature, and rough estimates of the thermal conductivity", "method": {"name": "Christoffel's equation for sound, starting from the crystal as relaxed in rev-vdW-DF2", "program": "VASP 6.6.1", "run_in": "rev-vdW-DF2", "by_quantity": ["Debye temperature, longitudinal speed of sound, transverse speed of sound: rev-vdW-DF2, from the elastic constants"], "in_general": "The elastic constants, from strained cells in the ground state's own method, give the speeds and the Debye temperature. Cahill's model gives the conductivity of a glass, and Slack's formula a rough one for the crystal, with no scattering calculated and the anharmonicity guessed from Poisson's ratio. In our test on 51 measured crystals, with r²SCAN's elastic constants, Slack's was typically off by a factor of 2.6, either way. The ground state's own program gives the stresses. Our own scripts fit the elastic constants to them, and apply the published formulas."}, "structure": {"cell": {"a": 2.895, "c": 13.073}, "sites": [["V", "4f", "1/3", "2/3", 0.5856], ["Al", "2c", "1/3", "2/3", 0.25], ["C", "2a", 0, 0, 0]], "relaxed_in": "rev-vdW-DF2", "starting_structure": "a calculated one from the Materials Project"}, "values": {"longitudinal_sound_speed_of_a_polycrystal_in_km/s": 8.5, "shear_sound_speed_of_a_polycrystal_in_km/s": 5.23, "Debye_mean_of_the_sound_speeds_in_km/s": 5.76, "highest_sound_speed_in_any_direction_in_km/s": 8.71, "lowest_sound_speed_in_any_direction_in_km/s": 4.8, "acoustic_impedance_of_a_polycrystal_in_MRayl": 41.9, "Debye_temperature_from_the_elastic_constants_in_K": 752, "least_lattice_thermal_conductivity_at_300_K_by_Cahill's_model_in_W/(m_K)": 1.47, "lattice_thermal_conductivity_at_300_K_by_Slack's_formula_in_W/(m_K)": null}, "notes_on_the_results": {"notes": ["Sound, from the elastic constants by VASP's rev-vdW-DF2: in a polycrystal 8.50 km/s lengthwise and 5.23 in shear, from a bulk modulus of 177 GPa, a shear modulus of 135 GPa and a density of 4.93 g/cm³. Its acoustic impedance is 41.9 MRayl.", "The three waves' speeds in km/s are 8.34, 5.55 and 5.21 along a; 8.15, 5.55 and 5.55 along c. Over all directions they range from 4.80 to 8.71.", "Debye temperature: 752 K, from a mean speed of 5.76 km/s, which is over the single crystal's directions and weights the slowest waves most.", "Cahill's model gives 1.47 W/(m K) at 300 K for the conductivity that its lattice would have as a glass, which is roughly the least that it could have.", "In rev-vdW-DF2 it is a metal, whose electrons carry and scatter heat, so Slack's estimate is left out."]}, "run_times": {"this_calculation": ["The learned potential PET-OMat, finite-difference Hessian to precondition DFT's relaxation, 4 runs (8 atoms): 9 to 10 s each on 4 vCPUs (AMD EPYC), summing to 37 s.", "VASP, rev-vdW-DF2 relaxation in a fixed cell for the elastic constants, 4 runs (8 atoms, 3,174 k-points): from 6.4 min (2 steps) to 55 min (3 steps) on 16 vCPUs, summing to 92 min.", "Together these used 25 vCPU-hours."]}}